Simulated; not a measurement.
{"formula": "MgSiO3", "space_group": "P2_1/c", "property": "quasiparticle band gap", "method": {"name": "G₀W₀ from r²SCAN, without phonons or spin–orbit coupling", "program": "dft", "known_error": "In our tests on 11 crystals to which it gave over 7 eV, G₀W₀ from r²SCAN missed the measured band gap by 0.45 eV on average and by up to 0.9, and was too wide in all five oxides and too narrow in three of four fluorides."}, "notes": ["Those differ slightly, which adds to the error of any difference between the runs, and can by itself fail a check.", "Excitons absorb light below this gap: by some tens of meV in a covalent semiconductor, by up to several tenths of an eV in an oxide, and by 1 to 4 eV where molecular ions or separate groups, such as NO₂⁻ or VO₄³⁻, hold them.", "The DFT code gives the quasiparticle levels, and our own scripts extrapolate them in plane waves and k-points and interpolate them onto a denser mesh of k-points.", "Coordinates of k are in the reciprocal axes of the conventional cell."], "caution": "Some of these results are doubtful; see the notes after them.", "structure": {"cell": {"a": 9.375, "b": 8.81, "c": 5.166, "beta": 103.28}, "sites": [["Mg", "4e", 0.2441, 0.0127, 0.4573], ["Mg", "4e", 0.2489, 0.6536, 0.4652], ["Si", "4e", 0.0536, 0.1629, 0.825], ["Si", "4e", 0.4567, 0.159, 0.2527], ["O", "4e", 0.1057, 0.193, 0.1543], ["O", "4e", 0.1239, 0.6604, 0.7474], ["O", "4e", 0.1344, 0.0176, 0.7447], ["O", "4e", 0.3665, 0.6604, 0.1797], ["O", "4e", 0.3769, 0.5009, 0.6979], ["O", "4e", 0.3938, 0.2185, 0.5115]], "relaxed_in": "r²SCAN", "starting_structure": "a measured one from the Crystallography Open Database"}, "values": {"band_gap_eV": 8.43, "gap_type": "direct, or nearly so", "valence_top_at": "Γ", "conduction_bottom_at": "Γ", "least_direct_gap_eV": 8.43, "numerical_error_eV": 0.09, "quasiparticle_weight_at_valence_top": 0.81, "quasiparticle_weight_at_conduction_bottom": 0.87, "gap_between_the_same_states_in_r²SCAN_eV": 5.64, "gap_between_the_same_states_with_bare_exchange_eV": 15.5}, "measured": ["Measured on MgSiO3 (enstatite, Pbca): band gap 8.8 eV (300 K, normal-incidence specular reflectance)."], "ground_state": {"method": "r²SCAN", "program": "dft", "energy_above_hull_meV_per_atom": 0, "band_gap_eV": 5.64, "magnetic_order": "none"}, "notes_on_the_results": {"notes": ["Other k-points, in another valley or along a flat band, lie so near an edge in energy that whether the gap is direct is too close to tell. Taken at face value, the valence band is about as high at the zone-boundary point k = (0.5, 0, 0) as at Γ.", "On 16 k-points, with the screening and the empty bands cut off at 100 eV, G₀W₀'s gap is an unconverged 7.82 eV. Extrapolating the mesh, from 8 and 16 points, changes that by −0.01 eV. Extrapolating the basis, by runs with harder PAW files and cutoffs of up to 260 eV on a coarser mesh, and by a remainder that is fitted to higher cutoffs in small cells, changes it by +0.62 eV. The numerical error is about ±0.09 eV, mostly from the basis.", "Leaving out phonons usually makes so wide a gap wider than the real one, but G₀W₀ itself can fall short here, and the two errors then partly cancel: against measured gaps with the phonons' narrowing removed, G₀W₀ from r²SCAN was 0.3 eV too narrow in MgO and 0.9 in LiF."]}, "run_times": {"this_property": ["G₀W₀@r²SCAN quasiparticle energies with their ground state, 2 runs (40 atoms, 1,071 bands, 100 eV screening cutoff): 36 s (8 k-points) and 48 s (16 k-points) on 16 vCPUs (AMD EPYC).", "G₀W₀@r²SCAN quasiparticle energies with their ground state (40 atoms, 2 k-points, 1,071 bands, 100 eV screening cutoff): 25 s on 4 vCPUs (AMD EPYC).", "G₀W₀@r²SCAN quasiparticle energies with their ground state (40 atoms, 2 k-points, 1,142 bands, 105 eV screening cutoff): 9.7 min on 4 vCPUs (AMD EPYC).", "G₀W₀@r²SCAN quasiparticle energies with their ground state (40 atoms, 2 k-points, 2,126 bands, 165 eV screening cutoff): 6.0 min on 16 vCPUs (AMD EPYC).", "G₀W₀@r²SCAN quasiparticle energies with their ground state (40 atoms, 2 k-points, 4,081 bands, 260 eV screening cutoff): 25 min on 60 vCPUs (Intel Xeon).", "r²SCAN single point with band energies (40 atoms, 24 k-points, bands at 4 k-points): 9 s on 16 vCPUs (AMD EPYC).", "Together these used 28 vCPU-hours."]}}